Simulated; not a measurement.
{"formula": "Sr2Sn(OH)8", "space_group": "P2_1/c", "property": "electric field gradients and quadrupole couplings", "method": {"name": "r²SCAN", "program": "dft", "known_error": "In our tests on 74 crystals, 83 quadrupole couplings of various elements lay typically 10% from the measured ones, and within 25% four times in five, though small ones can be far off."}, "notes": ["The gradients are for atoms at rest. Vzz is the tensor's principal value of largest size. A coupling is the size of eQVzz/h, for the isotope's tabulated quadrupole moment Q (Stone, IAEA, INDC(NDS)-0833, 2021). A site's number counts its element's sites in the structure's order.", "Spin–orbit coupling is left out, which can move the gradients at and beside Sn. In our tests it moved some heavy elements' by next to nothing, and Bi's in Bi₂Se₃ by over half.", "Our tests had no ²H. Where water or a CH₃, NH₃ or NH₄ group turns, a measured coupling is an average, and can be far smaller.", "The remaining notes are on the crystal's structure and ground state.", "The gap in r²SCAN is typically 20 to 30% too narrow, by our tests."], "caution": "Some of these results are doubtful; see the notes after them.", "values": {"sites": {"Sr": {"Vzz_1e21_V_per_m2": -5.89, "asymmetry": 0.4, "isotope": "87Sr", "quadrupole_coupling_size_MHz": 43.5, "highest_NQR_line_MHz": 7.15}, "Sn": {"Vzz_1e21_V_per_m2": -4.02, "asymmetry": 0.94}, "O1": {"Vzz_1e21_V_per_m2": 10.7, "asymmetry": 0.76, "Vzz_axis": "towards a neighbouring H", "isotope": "17O", "quadrupole_coupling_size_MHz": 6.64, "highest_NQR_line_MHz": 1.83}, "O2": {"Vzz_1e21_V_per_m2": -8.58, "asymmetry": 0.94, "Vzz_axis": "at 90° to the line to its nearest atom, an H", "isotope": "17O", "quadrupole_coupling_size_MHz": 5.31, "highest_NQR_line_MHz": 1.42}, "O3": {"Vzz_1e21_V_per_m2": 11.7, "asymmetry": 0.67, "Vzz_axis": "towards a neighbouring H", "isotope": "17O", "quadrupole_coupling_size_MHz": 7.22, "highest_NQR_line_MHz": 2.02}, "O4": {"Vzz_1e21_V_per_m2": 13.2, "asymmetry": 0.11, "Vzz_axis": "towards a neighbouring H", "isotope": "17O", "quadrupole_coupling_size_MHz": 8.19, "highest_NQR_line_MHz": 2.45}, "H1": {"Vzz_1e21_V_per_m2": 3.78, "asymmetry": 0.04, "isotope": "2H", "quadrupole_coupling_size_MHz": 0.262, "highest_NQR_line_MHz": 0.199}, "H2": {"Vzz_1e21_V_per_m2": 2.73, "asymmetry": 0.08, "isotope": "2H", "quadrupole_coupling_size_MHz": 0.188, "highest_NQR_line_MHz": 0.145}, "H3": {"Vzz_1e21_V_per_m2": 4.44, "asymmetry": 0.02, "isotope": "2H", "quadrupole_coupling_size_MHz": 0.307, "highest_NQR_line_MHz": 0.231}, "H4": {"Vzz_1e21_V_per_m2": 4.04, "asymmetry": 0.06, "isotope": "2H", "quadrupole_coupling_size_MHz": 0.279, "highest_NQR_line_MHz": 0.213}}}, "structure": {"cell": {"a": 5.998, "b": 11.065, "c": 6.102, "beta": 112.88}, "sites": [["Sr", "4e", 0.2738, 0.1294, 0.6044], ["Sn", "2a", 0, 0, 0], ["O", "4e", 0.0159, 0.1723, 0.8702], ["O", "4e", 0.1175, 0.5605, 0.2442], ["O", "4e", 0.3524, 0.0268, 0.2402], ["O", "4e", 0.4435, 0.7267, 0.4706], ["H", "4e", 0.144, 0.6997, 0.7365], ["H", "4e", 0.2397, 0.6241, 0.3257], ["H", "4e", 0.3624, 0.7416, 0.0673], ["H", "4e", 0.4231, 0.0858, 0.1686]], "relaxed_in": "r²SCAN", "starting_structure": "a measured one from the Crystallography Open Database"}, "ground_state": {"method": "r²SCAN", "program": "dft", "energy_above_hull_meV_per_atom": 0, "magnetic_order": "none"}, "notes_on_the_results": {"notes": ["By Löwdin's projections, O1's p orbital along the axis of Vzz holds 1.49 electrons, and the two across it 1.79 each on average; O3's p orbital along the axis of Vzz holds 1.48 electrons, and the two across it 1.79 each on average; O4's p orbital along the axis of Vzz holds 1.48 electrons, and the two across it 1.80 each on average. These counts move charge from anions to cations, so they compare only between sites with like neighbours, and to about 0.03 electron. In our tests such counts followed large changes of a gradient, but not always those of about 10%.", "Where the asymmetry is near 1, Vzz's sign and axis say little.", "The remaining notes are on the crystal's structure and ground state.", "Learned potentials relaxed some other structures of this formula and put them higher, and DFT didn't calculate them, so one may still be lower."]}, "run_times": {"this_property": ["r²SCAN single point with electric field gradients (38 atoms, 126 k-points): 13 s on 16 vCPUs (AMD EPYC).", "r²SCAN single point (38 atoms, 126 k-points): 20 s on 16 vCPUs (AMD EPYC).", "Together these used 8.8 vCPU-minutes."]}}